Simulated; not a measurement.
{"formula": "Ba6Bi6O17", "space_group": "Immm", "property": "orbital make-up of the electronic states", "method": {"name": "r²SCAN, with Löwdin's projections of the states", "program": "our DFT code", "known_error": "In our tests on 61 crystals, our DFT code and VASP agreed within 0.05 eV on a centre and 1 point on a share nine times in ten, but another choice of orbitals often changes a share by 10 to 60% of itself, and typically moves a centre by 0.1 eV, or by 0.3 for an early metal's d and 0.7 for a metal's p."}, "notes": ["Our DFT code projects the states on free atoms' orbitals, made orthogonal by Löwdin's method, and our own script averages over energy, so counts and shares are approximate.", "A shell's centre is the mean energy of the middle 80% of its filled states, over all its element's atoms, and its marks are the means around their 10% and 90% points. Its count includes its share of the bonds, so a formally empty shell has one too.", "What a shell has below the lowest energy that is counted, as in the 2s bands of N, O and F, is left out, so its count can be short.", "Energies are from the Fermi level, and states are counted down to −12 eV, or −17 for Ba 5p and Bi 6s. A shell may have gaps between its marks, so its centre is a mean and needn't be a level. Weight in a distant band can pull a mark far out, and the centre too.", "Densities of states are of both spins, and are converged to about 5%, except beside narrow peaks and in dips. Those at the Fermi level are averaged over about 0.1 eV, so beside a steep edge they take in its tail.", "The rest of the states lies in shells that aren't named, such as most elements' outer s, or in no orbital, as between the atoms. Most metals' empty p shells aren't projected on, so their neighbours' counts and shares take in part of that weight.", "The empty d shell of Ba is projected on for the shares, and not for the counts.", "The d shell of Ba is wide enough to take in part of the neighbours' states, so its weight at the Fermi level can be too high.", "These states are calculated without spin–orbit coupling, which would split Ba 5p and Bi 6p."], "caution": "The crystal's structure or ground state is in some doubt; see the notes after the results.", "values": {"filled_shells": {"Ba 5p": {"electrons_per_atom": 5.9, "centre_eV": -13.05, "lower_mark_eV": -13.5, "upper_mark_eV": -12.8}, "Bi 6s": {"electrons_per_atom": 1.4, "centre_eV": -9.15, "lower_mark_eV": -11.8, "upper_mark_eV": -1.3}, "Bi 6p": {"electrons_per_atom": 1.3, "centre_eV": -5.09, "lower_mark_eV": -7.1, "upper_mark_eV": -2.2}, "O 2p": {"electrons_per_atom": 5.1, "centre_eV": -3.44, "lower_mark_eV": -6.0, "upper_mark_eV": -2.3}}, "states_at_the_fermi_level_per_eV_per_atom": 0.11, "mean_states_per_eV_per_atom_in_ranges_from_the_fermi_level": {"−1.5 to 0 eV": 0.1, "−0.3 to 0 eV": 0.14, "0 to 0.3 eV": 0.097, "0 to 1.5 eV": 0.1}, "shares_at_the_fermi_level_percent": {"O 2p": 55, "Bi 6s": 24, "Bi 6p": 11, "Ba 5d": 2, "the rest": 7}, "states_at_the_fermi_level_per_eV_per_atom_of_its_element": {"Ba 5d": 0.012, "Bi 6s": 0.13, "Bi 6p": 0.059, "O 2p": 0.1}}, "structure": {"cell": {"a": 6.242, "b": 8.566, "c": 18.798}, "sites": [["Ba", "2a", 0, 0, 0], ["Ba", "2d", 0.5, 0, 0.5], ["Ba", "4i", 0, 0, 0.3208], ["Ba", "4j", 0.5, 0, 0.1612], ["Bi", "4h", 0, 0.2443, 0.5], ["Bi", "8l", 0, 0.2503, 0.1658], ["O", "2b", 0, 0.5, 0.5], ["O", "4i", 0, 0, 0.1733], ["O", "4j", 0.5, 0, 0.3397], ["O", "8k", 0.25, 0.25, 0.25], ["O", "16o", 0.2467, 0.2409, 0.0833]], "relaxed_in": "r²SCAN", "starting_structure": "a calculated one from the Materials Project"}, "ground_state": {"method": "r²SCAN", "program": "our DFT code", "energy_above_hull_meV_per_atom": 60, "magnetic_order": "none"}, "notes_on_the_results": {"notes": ["Within 1.5 eV of the Fermi level the density of states, per eV and atom and averaged over about 0.1 eV, is highest (0.15) at −0.15 eV. It stays above half of that from −0.42 to +1.28 eV. Within 1.5 eV of the Fermi level it is lowest (0.066) at −0.50 eV.", "The remaining notes are on the crystal's structure and ground state.", "By the formula's charges, its Bi has a partly filled s shell, so in the real crystal those ions may split into two valences and open a gap. In our tests BaBiO₃, SrBiO₃ and BiO₂ were metals with one Bi site, but had gaps in lower forms with two."]}, "run_times": {"this_property": ["Our DFT code, r²SCAN single point with density of states, 2 runs (29 atoms, 6×6×6 k-mesh, 11×11×11 k-mesh for the density of states): 2.2 to 2.6 min each on 16 vCPUs (AMD EPYC).", "Of these, the runs added for the analysis of the shells (methods run: r²SCAN) used 35 vCPU-minutes.", "Of these, the runs added for the analysis of the Fermi level (methods run: r²SCAN) used 42 vCPU-minutes.", "A calculation may also rest on runs that weren't added for it."]}}